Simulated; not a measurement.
{"material": "amorphous Ni₅₄Ti₂₇Mo₁₉", "nominal_atomic_percent": {"Mo": 19.0, "Ni": 54.0, "Ti": 27.0}, "how_its_cells_were_made": "The learned potential PET-MAD-S 1.6 cooled 6 melts of about 100 atoms (starting temperature 1700 to 2000 K) at 13 to 15 K/ps, with its pressure corrected to DFT's, to 45% of their starting temperature, and then to 300 K in a few ps. VASP, in r²SCAN at one k-point, without spin, then relaxed each glass's atoms and volume at 0 K. So fast a quench leaves more disorder than a real glass has, and the composition may really crystallise or unmix.", "cell": "Number 2 of 6. One cell's values scatter about the glass's.", "atoms_in_the_cell": {"Mo": 19, "Ni": 54, "Ti": 27}, "structure": {"method": "A learned potential's quench, relaxed in r²SCAN by VASP.", "cubic_cell_side_angstrom": 10.936, "positions_angstrom": {"Mo": [[5.64, 9.51, 10.53], [3.09, 6.47, 8.57], [9.17, 2.02, 6.32], [9.1, 6.28, 3.92], [3.17, 10.68, 10.68], [7.68, 0.16, 10.85], [7.01, 9.34, 7.92], [5.05, 2.97, 8.27], [4.82, 5.61, 4.61], [6.79, 1.1, 6.43], [8.06, 8.6, 10.15], [5.66, 7.67, 6.52], [2.43, 4.09, 9.14], [3.54, 7.89, 10.91], [5.1, 3.29, 5.47], [7.52, 3.75, 6.98], [9.59, 0.05, 2.02], [2.7, 3.73, 3.73], [0.35, 4.49, 3.27]], "Ni": [[2.56, 8.19, 2.48], [2.51, 10.48, 7.64], [5.67, 7.13, 9.31], [0.52, 1.29, 7.13], [8.15, 7.79, 5.93], [7.11, 5.66, 5.51], [1.51, 2.08, 10.62], [4.2, 8.16, 4.12], [8.93, 4.36, 2.13], [9.39, 5.77, 6.59], [0.84, 0.2, 9.28], [5.4, 10.35, 3.63], [1.02, 0.06, 0.93], [4.5, 6.37, 2.19], [7.19, 9.53, 1.87], [3.29, 7.27, 6.15], [9.98, 1.12, 10.63], [2.06, 0.26, 5.39], [1.09, 1.42, 3.07], [0.35, 7.32, 3.37], [9.16, 4.4, 8.68], [5.84, 1.8, 3.62], [0.18, 3.89, 7.03], [2.33, 3.83, 0.98], [10.59, 6.05, 1.37], [9.74, 8.35, 7.99], [8.72, 3.18, 10.78], [3.96, 2.44, 10.69], [0.12, 4.44, 10.55], [7.88, 1.91, 8.82], [0.86, 8.24, 0.9], [2.9, 4.91, 6.44], [6.84, 5.73, 3.0], [10.49, 7.83, 5.77], [6.75, 4.54, 1.05], [0.56, 9.61, 2.86], [0.32, 9.93, 6.89], [1.36, 7.83, 7.34], [8.91, 10.21, 6.22], [4.21, 1.11, 6.68], [6.84, 9.68, 5.41], [6.81, 4.71, 9.44], [3.63, 1.48, 4.19], [9.6, 2.26, 3.51], [2.87, 1.57, 8.71], [10.16, 9.73, 10.71], [9.59, 4.11, 5.05], [7.63, 2.15, 1.85], [1.49, 6.36, 10.43], [2.54, 6.31, 4.01], [4.76, 8.94, 1.9], [3.03, 1.66, 1.75], [10.21, 7.33, 10.2], [0.6, 2.62, 5.02]], "Ti": [[10.67, 0.31, 4.74], [4.76, 3.59, 2.26], [1.68, 8.72, 4.99], [5.21, 5.27, 7.52], [2.44, 2.66, 6.52], [2.89, 10.49, 2.89], [8.68, 5.6, 10.86], [4.49, 5.16, 10.58], [5.33, 0.62, 1.48], [10.73, 2.62, 8.99], [9.27, 9.06, 4.04], [9.36, 10.84, 8.46], [3.99, 8.88, 8.33], [6.58, 7.97, 3.72], [7.46, 3.5, 4.0], [9.22, 8.03, 1.6], [7.84, 6.64, 8.16], [0.77, 5.77, 5.48], [6.32, 7.12, 0.82], [6.31, 2.63, 10.71], [0.11, 5.99, 8.37], [5.35, 0.57, 8.94], [1.22, 8.8, 9.48], [7.79, 0.49, 3.87], [4.38, 9.95, 5.72], [2.13, 5.96, 1.68], [10.74, 2.7, 1.36]]}}, "density": {"method": "The volume that VASP's r²SCAN gave after the learned potential's quench.", "known_error": "Against 31 measured amorphous metals it was 3% high on average, and its root-mean-square error in a change was 9%.", "g_per_cm3": 7.98}, "resistivity": {"method": "Calculated by the Kubo–Greenwood formula, in r²SCAN without spin, by our plane-wave PAW DFT code, at 500 eV on a shifted 3×3×3 mesh. The formula's delta function is broadened to a half-width of 0.1 eV at 1/e of its height. The conductivity is averaged over the axes. The structure is VASP's relaxed one, with no thermal motion, so the temperature enters only by the Fermi function. Spin–orbit coupling, localisation beyond the cell, and a real sample's impurities, voids and surfaces are left out.", "known_error": "It narrowly missed our bar on 93 measured amorphous metals with under 40% of Mn, Fe and Co. It was about 10% low on average, and the root-mean-square error of the logarithm was 26% (32% among films), against 53% for one constant. By a split made afterwards, the 71 that are based on transition metals give 21% against 28%, with 83% of clearly different pairs in the right order, where our bar is 85%. All ten that measure over 300 µΩ cm came out at 0.4 to 0.7 of that. Only one of the 93 held nitrogen, and none was a boride or phosphide of an early transition metal.", "at_300_k_microohm_cm": 147.0, "at_other_broadenings_microohm_cm": {"0.05 eV": 149.0, "0.2 eV": 148.0, "0.4 eV": 146.0}, "notes_on_the_results": {"cautions": ["Among the checked alloys that were calculated at 100 to 200 µΩ cm, one constant did as well as this method (22%), so a small difference from another such alloy may not be real."]}}, "density_of_states": {"method": "Our sums over the same levels, in r²SCAN without spin, by our plane-wave PAW DFT code, each broadened by exp(−x²/s²) with s = 0.15 eV, and counting both spins.", "known_error": "It wasn't checked against measurements. A measured Sommerfeld coefficient is larger than the bare one, by the electrons' coupling to vibrations and spins.", "at_the_fermi_level_per_ev_and_atom": 0.87}, "run_times": ["r²SCAN ground state and Kubo–Greenwood sums in our DFT code (100 atoms): 297 s on 16 vCPUs (AMD EPYC)."]}